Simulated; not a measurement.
{"formula": "SrTiO3", "space_group": "Pm-3m", "property": "relaxed structure and ground state", "method": {"name": "r²SCAN+rVV10", "program": "dft", "in_general": "The crystal is relaxed with density functional theory in a plane-wave PAW code, using r²SCAN+rVV10, with spin. That is r²SCAN, a meta-GGA functional, with the nonlocal rVV10 term for dispersion forces. DFT starts from a learned potential's guess (PET-MAD or PET-OMat) where that lies near the starting structure, and from the starting structure too where the guess goes far. A few collinear magnetic orders are tried wherever a moment survives, and the relaxation keeps the starting symmetry unless such an order lowers it. All this is at 0 K, for perfectly ordered crystals, without zero-point energy, spin–orbit coupling or a Hubbard U."}, "values": {"volume_Å3_per_atom": 11.84, "density_g_per_cm3": 5.15, "formation_energy_eV_per_atom": -3.527, "cohesive_energy_eV_per_atom": 6.61, "band_gap_eV": 2.27, "least_direct_gap_eV": 2.63, "magnetic_order": "none"}, "structure": {"cell": {"a": 3.897}, "sites": [["Sr", "1a", 0, 0, 0], ["Ti", "1b", 0.5, 0.5, 0.5], ["O", "3c", 0, 0.5, 0.5]], "relaxed_in": "r²SCAN+rVV10", "starting_structure": "a measured one from the Crystallography Open Database", "before_relaxation": {"space_group": "Pm-3m", "cell": {"a": 3.905}, "sites": [["Sr", "1a", 0, 0, 0], ["Ti", "1b", 0.5, 0.5, 0.5], ["O", "3c", 0, 0.5, 0.5]]}}, "measured": ["Measured at an unlisted temperature: a = 3.905 Å (Longo et al., Physical Chemistry Chemical Physics, 2010; COD 7212245). The relaxed volume is 0.6% smaller."], "notes_on_the_results": {"notes": ["Relaxed SrTiO₃: space group Pm-3m, 5 atoms in the primitive cell, 11.84 Å³ per atom, 5.15 g/cm³", "Neighbours: Sr has 12 O at 2.76 Å [SrO₁₂ cuboctahedron]. Ti has 6 O at 1.95 Å [TiO₆ octahedron]. O has 2 Ti at 1.95 Å (180° apart) and 4 Sr at 2.76 Å. The shortest Sr–Ti distance is 3.37 Å, Sr–Sr 3.90 Å and Ti–Ti 3.90 Å.", "Formation energy: −3.527 eV per atom, from fcc Sr (space group Fm-3m, ferromagnetic in r²SCAN+rVV10, unlike the real metal; the moments lower it by about 8 meV per atom), ω-Ti (space group P6/mmm, lower in r²SCAN+rVV10 than its usual form) and O₂ molecules.", "Magnetism: no moments survive from a start with parallel spins.", "Band gap (r²SCAN+rVV10): 2.27 eV, indirect, from R to Γ. The least direct gap is 2.63 eV, at Γ."]}, "run_times": {"this_calculation": ["r²SCAN+rVV10 single point, 2 runs (5 atoms): 4 s (686 k-points) and 7 s (128 k-points, spin-polarised) on 4 vCPUs (Intel Xeon).", "r²SCAN+rVV10 relaxation (5 atoms, 128 k-points, 4 steps): 6 s on 4 vCPUs (Intel Xeon).", "r²SCAN+rVV10 single point with band energies, 2 runs (5 atoms, 128 k-points): 2 s (bands at 4 k-points) and 4 s (bands at 44 k-points) on 4 vCPUs (Intel Xeon).", "Together these used 92 vCPU-seconds."]}}